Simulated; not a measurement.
{"formula": "CaAg3Al2", "space_group": "P6/mmm", "property": "Bader charges", "method": {"name": "r²SCAN, with Bader's analysis of the density", "program": "our DFT code", "known_error": "In our tests on over 100 crystals, our DFT code's and VASP's mean charges of an element differed by 0.01 e in the median, and by about 0.3 e at most, in perchlorates, where our DFT code's match a calculation with all the electrons."}, "notes": ["A Bader charge is not an oxidation state: in a salt it's usually smaller, and in an alloy it also counts how the atoms share the space.", "Our own script averages the atoms' charges, and gives any maximum of the density on a bond between two like atoms of a non-metal or metalloid to those atoms.", "Electrons between the atoms, as in an electride, count as an atom's unless the density has a maximum there."], "values": {"mean_charges_e": {"Ca": 1.42, "Ag": -1.08, "Al": 0.91}, "mean_basin_volumes_Å3": {"Ca": 15.1, "Ag": 25.3, "Al": 13.5}}, "structure": {"cell": {"a": 5.66, "c": 4.259}, "sites": [["Ca", "1a", 0, 0, 0], ["Ag", "3g", 0.5, 0, 0.5], ["Al", "2c", "1/3", "2/3", 0]], "relaxed_in": "r²SCAN", "starting_structure": "a calculated one from the Open Quantum Materials Database"}, "ground_state": {"method": "r²SCAN", "program": "our DFT code", "energy_above_hull_meV_per_atom": 35, "magnetic_order": "none"}, "notes_on_the_results": {"notes": ["The remaining notes are on the crystal's structure and ground state.", "The crystal lies 35 meV per atom above another structure of this formula, one built by analogy with a form of LaAg₃Al₂, in space group Cmmm."]}, "run_times": {"this_property": ["Our DFT code, r²SCAN single point with Bader charges (6 atoms, 972 k-points): 16 s on 4 vCPUs (Intel Xeon)."]}}